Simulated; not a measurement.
{"formula": "BaAu2SiTe4", "space_group": "I222", "property": "dielectric response", "method": {"name": "r²SCAN perturbation theory for the field, and r²SCAN+rVV10 finite displacements for the vibrations, at 0 K", "program": "dft", "known_error": "In our tests against measurements, in r²SCAN, electronic permittivities were typically 5% off (81 crystals)."}, "notes": ["The remaining notes are on the crystal's structure and ground state.", "The ground state's two gaps alone don't show whether spin–orbit coupling has inverted the bands.", "Without spin–orbit coupling, a narrow gap in r²SCAN+rVV10 of a compound of Sb, Te, Hg or Tl can be too wide as well as too narrow."], "caution": "Some of these results are doubtful; see the notes after them.", "values": {"static_permittivity": null, "electronic_permittivity": null, "ionic_permittivity": null, "refractive_index": null, "principal_refractive_indices": null, "birefringence": null, "reflectance_below_the_gap": null, "electronic_polarisability_Å3_per_formula_unit": null, "static_permittivity_tensor": null, "electronic_permittivity_tensor": null, "born_charges_e": null, "infrared_active_frequencies_cm-1": null, "permittivity_that_each_adds": null, "other_optical_frequencies_cm-1": null, "highest_polar_longitudinal_frequency_cm-1": null}, "structure": {"cell": {"a": 7.174, "b": 8.279, "c": 8.738}, "sites": [["Ba", "2a", 0, 0, 0], ["Au", "4j", 0, 0.5, 0.1676], ["Si", "2c", 0, 0, 0.5], ["Te", "8k", 0.201, 0.1814, 0.6653]], "relaxed_in": "r²SCAN+rVV10", "starting_structure": "a calculated one from the Open Quantum Materials Database"}, "ground_state": {"method": "r²SCAN+rVV10", "program": "dft", "energy_above_hull_meV_per_atom": 39, "magnetic_order": "none"}, "notes_on_the_results": {"notes": ["The numbers that follow are only as calculated, and are too unsure to count as results. In r²SCAN+rVV10 the least direct gap is only 0.24 eV, under our limit of 0.3 eV, below which the response to a field may not be converged.", "Electronic permittivity ε∞, with the ions held: 10.25 along a, 8.40 along b and 7.63 along c, with a mean of 8.76. Well below the gap and above the vibrations, the mean gives a refractive index of 2.960, and the birefringence is 0.440. The least direct gap is only 0.24 eV in r²SCAN+rVV10, whose gaps are usually too narrow, so the electronic permittivity and the figures that grow with it may be too large. In our tests r²SCAN's ε∞ was 7% above measurement in GaAs, but 29% in Cu₂O, whose band edge has d states.", "Born charges in e, as means over directions: Ba +2.82 (principal values +2.16, +3.11 and +3.18), Au +0.52 (principal values +0.01, +0.47 and +1.08), Si +2.14 (principal values +1.33, +2.14 and +2.96), Te −1.50 (principal values −1.98, −1.32 and −1.20).", "The static permittivity is too unsure to count as a result. A polar vibration, at 11 cm⁻¹, is too near zero to tell whether the crystal would distort, since for such a vibration a real frequency under 20 cm⁻¹ can't be told from an imaginary one. As calculated, the static permittivity would be 15.1 along a, 21.4 along b and 10.0 along c, with a mean of 15.5. The polar vibrations' mean frequency, weighted by what each adds and taken over inverse squares, is only roughly 15 cm⁻¹.", "Optical vibrations at Γ, without the longitudinal shift, run from 11 to 353 cm⁻¹, and number 21. The lowest optical vibration's kinetic energy is 34% Te, 33% Au and 33% Ba, and the highest one's 88% Si and 12% Te. With the field that a long polar wave brings, the highest frequency in any direction is 356 cm⁻¹.", "Spin–orbit coupling may invert the bands, and these values, which leave it out, could then be far off."]}, "run_times": {"this_property": ["r²SCAN+rVV10 finite-difference Γ-point phonons with their ground state, 2 runs (8 atoms): 1.9 min (144 k-points) and 7.3 min (9×9×9 k-mesh) on 16 vCPUs (AMD EPYC).", "r²SCAN DFPT permittivity and Born charges with their ground state (8 atoms, 144 k-points, further k-points of its own for the field's response): 73 s on 16 vCPUs (AMD EPYC).", "Together these used 2.8 vCPU-hours."]}}